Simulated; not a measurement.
{"formula": "Rb2BaNp2S7", "space_group": "I4/mmm", "property": "Bader charges", "method": {"name": "r²SCAN+rVV10, with Bader's analysis of the density", "program": "our DFT code", "known_error": "In our tests on over 100 crystals, our DFT code's and VASP's mean charges of an element differed by 0.01 e in the median, and by about 0.3 e at most, in perchlorates, where our DFT code's match a calculation with all the electrons."}, "notes": ["Sites are numbered by element in the order of the structure's list, and are given only where an element's atoms differ by 0.05 e or more.", "A Bader charge is not an oxidation state: in a salt it's usually smaller, and in an alloy it also counts how the atoms share the space.", "Our own script averages the atoms' charges, and gives any maximum of the density on a bond between two like atoms of a non-metal or metalloid to those atoms.", "The values leave out spin–orbit coupling.", "The remaining notes are on the crystal's structure and ground state.", "A partly filled 5f shell has several states in r²SCAN, and a calculation can end in one that is up to 0.1 eV per atom above the lowest, with another gap and another ranking of the magnetic orders.", "The ground state's moments on neptunium are the spins alone, without the orbital moments that spin–orbit coupling brings. The real moments on neptunium, and their order, may be quite different, or they may vanish.", "r²SCAN puts the filled 5f levels of neptunium too high and the empty ones too low, so the real gap may be much wider than r²SCAN's.", "With spin–orbit coupling a gap in r²SCAN+rVV10 is usually too narrow, so it needn't be nearer the real one than the gap without.", "r²SCAN+rVV10 can choose the wrong magnetic order, or give one to a crystal that really has none."], "caution": "The crystal's structure or ground state is in some doubt; see the notes after the results.", "values": {"mean_charges_e": {"Rb": 0.84, "Ba": 1.57, "Np": 2.01, "S": -1.04}, "charges_of_unlike_sites_e": {"S1": -0.97, "S2": -0.96, "S3": -1.1}, "mean_basin_volumes_Å3": {"Rb": 29.5, "Ba": 28.0, "Np": 17.7, "S": 32.5}}, "structure": {"cell": {"a": 5.208, "c": 26.242}, "sites": [["Rb", "4e", 0, 0, 0.1822], ["Ba", "2a", 0, 0, 0], ["Np", "4e", 0, 0, 0.402], ["S", "2b", 0, 0, 0.5], ["S", "4e", 0, 0, 0.3092], ["S", "8g", 0, 0.5, 0.0884]], "relaxed_in": "r²SCAN+rVV10", "starting_structure": "a calculated one from the Alexandria database"}, "ground_state": {"method": "r²SCAN+rVV10", "program": "our DFT code", "energy_above_hull_meV_per_atom": 96, "magnetic_order": "antiferromagnetic", "kind_of_order_is_decided_in_this_method": false}, "notes_on_the_results": {"notes": ["The remaining notes are on the crystal's structure and ground state.", "The magnetic order is undecided, since the states that were compared may fill their orbitals differently.", "A distortion to a lower symmetry strains the crystal by up to 0.5% and shifts atoms by up to 0.02 Å, which is averaged out in the structure that is given."]}, "run_times": {"this_property": ["Our DFT code, r²SCAN+rVV10 single point with Bader charges (24 atoms, 60 k-points, spin-polarised): 5.2 min on 16 vCPUs (Intel Xeon)."]}}